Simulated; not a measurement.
{"formula": "Ca4Zn3Al", "space_group": "R-3m", "property": "relaxed structure and formation energy", "method": {"name": "r²SCAN", "program": "dft", "known_error": "On alloys and other crystals with few anions or none in our tests, it missed measured formation enthalpies by 0.05 eV per atom and volumes by 1.5% on average. Its competing phases and elements may have used any of our builds. Put on one zero, their energies agreed within 0.13 meV per atom in nine of ten, but about one magnetic run in fifty ended in another state."}, "notes": ["A learned potential took the relaxation's first steps, and DFT finished it. No distortion of lower symmetry was looked for, except any that an order of spins or orbitals brings, so the crystal may be unstable against one.", "The hull is built from a list of measured and predicted phases of these elements, in the same method. Most of those were relaxed by a learned potential and then loosely by DFT, which in a few left the potential's cell as it was.", "The states at the Fermi level are averaged over about 0.1 eV.", "A label such as Ca1 counts that element's sites, in the structure's order.", "The formation energy is relative to fcc Ca, hcp Zn and fcc Al.", "Our list of phases has no other structure of this formula, so none was compared."], "values": {"formation_energy_eV_per_atom": -0.225, "energy_above_hull_meV_per_atom": 44, "cohesive_energy_eV_per_atom": 2.27, "band_gap_eV": 0.0, "states_at_fermi_level_per_eV_per_atom": 0.65, "unenhanced_sommerfeld_coefficient_mJ_per_K2_per_mol_of_atoms": 1.53, "density_g_per_cm3": 3.21, "volume_Å3_per_atom": 24.8, "magnetic_order": "none", "dimensions_of_bonding": 3, "is_polar": false, "nearest_neighbours_Å": {"Ca–Zn": 3.15, "Ca–Al": 3.19}, "neighbours": {"Ca1": "5 Zn (4 at 3.15 and 1 at 3.17 Å), 3 Al at 3.19 Å and 6 Ca (3 at 3.67 and 3 at 3.72 Å)", "Ca2": "7 Zn (3 at 3.17 and 4 at 3.21 Å), 1 Al at 3.22 Å and 6 Ca (3 at 3.63 and 3 at 3.67 Å)", "Zn1": "8 Ca (2 at 3.15 and 6 at 3.17 Å) [cube]", "Zn2": "8 Ca (3 at 3.15, 1 at 3.17 and 4 at 3.21 Å)", "Al": "8 Ca (6 at 3.19 and 2 at 3.22 Å)"}, "shortest_distances_of_other_pairs_Å": {"Zn–Al": 3.64, "Zn–Zn": 3.71}, "lowest_mixture_of_other_formulas": [{"formula": "Ca2Zn2Al", "space_group": "Immm", "share_of_atoms": 0.556, "formation_energy_eV_per_atom": -0.328, "structure_is_by_analogy": true}, {"formula": "Ca5Zn3", "space_group": "I4/mcm", "share_of_atoms": 0.333, "formation_energy_eV_per_atom": -0.191, "structure_is_from": "the Materials Project"}, {"formula": "Ca5Zn2Al", "space_group": "I4/mcm", "share_of_atoms": 0.111, "formation_energy_eV_per_atom": -0.211, "structure_is_from": "Alexandria"}], "energy_above_that_mixture_meV_per_atom": 44}, "structure": {"cell": {"a": 5.191, "c": 25.505}, "sites": [["Ca", "6c", 0, 0, 0.1234], ["Ca", "6c", 0, 0, 0.3737], ["Zn", "3a", 0, 0, 0], ["Zn", "6c", 0, 0, 0.2478], ["Al", "3b", 0, 0, 0.5]], "relaxed_in": "r²SCAN", "before_relaxation": {"source": "a calculated one from the Alexandria database", "space_group": "R-3m", "cell": {"a": 5.213, "c": 25.695}, "sites": [["Ca", "6c", 0, 0, 0.124], ["Ca", "6c", 0, 0, 0.3743], ["Zn", "3a", 0, 0, 0], ["Zn", "6c", 0, 0, 0.248], ["Al", "3b", 0, 0, 0.5]]}}, "notes_on_the_results": {"notes": ["The relaxed crystal is itself among the listed phases, one from Alexandria.", "No lower state came from starting with parallel spins."]}, "run_times": {"relaxation_and_ground_state": ["The learned potential PET-MAD, first guess at the structure, which DFT may not use (8 atoms): 17 s on 4 vCPUs (AMD EPYC).", "r²SCAN single point, 5 runs (8 atoms): from 8 s (196 k-points, light settings) to 25 s (49 k-points, spin-polarised) on 4 vCPUs (Intel Xeon), summing to 83 s.", "r²SCAN relaxation (8 atoms, 196 k-points, 4 steps): 22 s on 4 vCPUs (Intel Xeon).", "r²SCAN single point with band energies (8 atoms, 256 k-points, bands at 150 k-points): 7 s on 16 vCPUs (AMD EPYC).", "Together these used 10 vCPU-minutes."]}}